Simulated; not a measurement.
{"series": "The ions of SiH₄₋ₙ(OMe)ₙ, in the gas", "what_changes": "the number of H ligands that OMe replaces, n", "about": "These values are gathered from the members' own records, and the series may have further members that aren't given here. A pair of members is compared in the methods that have both. The methods disagree on it if two put it in opposite orders, each by more than any stated margin, and it's otherwise too close to tell if one is within that margin. Signs are counted likewise. A percentage is null where the mean size is within the margin. Agreement between methods doesn't show that they're right.", "quantities": [{"quantity": "the vertical ionisation energy, in eV", "methods_and_checks": ["Single points in PySCF, in a triple-zeta basis with diffuse functions (quadruple zeta for CCSD(T)), on ωB97X-D3(BJ) structures, with a shared spin–orbit shift and, unless the value is vertical, zero-point energy. A member may never have been made. The check that follows covers only the members that are marked as within it. On 58 measured vertical ionisation energies of main-group molecules (all closed-shell, and mostly halides, hydrides and organics), ωB97M-V is off by a mean of 0.14 eV (1.3%), which passes the limit of 3% that was set beforehand, as do its trends."], "members": [{"member": "SiH4", "note": "It's within the check.", "ωB97M-V": 12.59, "PBE0-D3(BJ)": 12.42, "r²SCAN-D4": 12.29, "B2GP-PLYP-D3(BJ)": 12.68, "CCSD(T)": 12.81}, {"member": "SiH3(OMe)", "ωB97M-V": 10.65, "PBE0-D3(BJ)": 10.42, "r²SCAN-D4": 10.26, "B2GP-PLYP-D3(BJ)": 10.8, "CCSD(T)": 10.87}, {"member": "SiH2(OMe)2", "ωB97M-V": 10.64, "PBE0-D3(BJ)": 10.25, "r²SCAN-D4": 9.94, "B2GP-PLYP-D3(BJ)": 10.65, "CCSD(T)": 10.87}, {"member": "SiH(OMe)3", "ωB97M-V": 10.57, "PBE0-D3(BJ)": 10.07, "r²SCAN-D4": 9.66, "B2GP-PLYP-D3(BJ)": 10.57, "CCSD(T)": 10.8}, {"member": "Si(OMe)4", "ωB97M-V": 10.44, "PBE0-D3(BJ)": 9.88, "r²SCAN-D4": 9.4, "B2GP-PLYP-D3(BJ)": 10.26, "CCSD(T)": 10.69}], "agreement": {"margin": 0.05, "all methods": {"on_each_member's_sign": {"agree": 5, "disagree": 0}, "on_each_pair's_order": {"agree": 9, "disagree": 0, "too_close_to_tell": 1}}, "PBE0-D3(BJ) against ωB97M-V": {"on_each_member's_sign": {"agree": 5, "disagree": 0}, "on_each_pair's_order": {"agree": 9, "disagree": 0, "too_close_to_tell": 1}, "mean_difference": -0.37, "mean_absolute_difference_as_percent_of_the_mean_size": 3.4, "mean_absolute_difference_in_changes_between_members_as_percent_of_their_mean_size": 24.0}, "r²SCAN-D4 against ωB97M-V": {"on_each_member's_sign": {"agree": 5, "disagree": 0}, "on_each_pair's_order": {"agree": 9, "disagree": 0, "too_close_to_tell": 1}, "mean_difference": -0.668, "mean_absolute_difference_as_percent_of_the_mean_size": 6.1, "mean_absolute_difference_in_changes_between_members_as_percent_of_their_mean_size": 45.7}, "B2GP-PLYP-D3(BJ) against ωB97M-V": {"on_each_member's_sign": {"agree": 5, "disagree": 0}, "on_each_pair's_order": {"agree": 9, "disagree": 0, "too_close_to_tell": 1}, "mean_difference": 0.014, "mean_absolute_difference_as_percent_of_the_mean_size": 0.8, "mean_absolute_difference_in_changes_between_members_as_percent_of_their_mean_size": 17.1}, "CCSD(T) against ωB97M-V": {"on_each_member's_sign": {"agree": 5, "disagree": 0}, "on_each_pair's_order": {"agree": 9, "disagree": 0, "too_close_to_tell": 1}, "mean_difference": 0.23, "mean_absolute_difference_as_percent_of_the_mean_size": 2.1, "mean_absolute_difference_in_changes_between_members_as_percent_of_their_mean_size": 1.6}}}, {"quantity": "the adiabatic ionisation energy, in eV", "methods_and_checks": ["Single points in PySCF, in a triple-zeta basis with diffuse functions (quadruple zeta for CCSD(T)), on ωB97X-D3(BJ) structures, with a shared spin–orbit shift and, unless the value is vertical, zero-point energy. A member may never have been made. Each ion has the lowest form that any start reached. Other isomers weren't searched for, and may lie lower. The check that follows covers only the members that are marked as within it. On 34 measured adiabatic ionisation energies of main-group molecules (mostly small hydrides, halides and alkyls, and none of Ga, In, Sn or Zn), ωB97M-V is off by a mean of 0.16 eV (1.6%), which passes the limit of 3% that was set beforehand, as do its trends."], "members": [{"member": "SiH4", "note": "SiH4⁺ has 1 new H–H contact at a bonding distance (0.79 Å). So this value isn't comparable with an intact ion's.", "ωB97M-V": 10.89, "PBE0-D3(BJ)": 10.78, "r²SCAN-D4": 10.77, "B2GP-PLYP-D3(BJ)": 10.85, "CCSD(T)": 10.97}, {"member": "SiH3(OMe)", "ωB97M-V": 10.09, "PBE0-D3(BJ)": 9.92, "r²SCAN-D4": 9.82, "B2GP-PLYP-D3(BJ)": 10.2, "CCSD(T)": 10.29}, {"member": "SiH2(OMe)2", "ωB97M-V": 9.9, "PBE0-D3(BJ)": 9.72, "r²SCAN-D4": 9.58, "B2GP-PLYP-D3(BJ)": 10.01, "CCSD(T)": 10.11}, {"member": "SiH(OMe)3", "ωB97M-V": 9.75, "PBE0-D3(BJ)": 9.49, "r²SCAN-D4": 9.23, "B2GP-PLYP-D3(BJ)": 9.84, "CCSD(T)": 9.94}, {"member": "Si(OMe)4", "ωB97M-V": 9.63, "PBE0-D3(BJ)": 9.3, "r²SCAN-D4": 9.02, "B2GP-PLYP-D3(BJ)": 9.6, "CCSD(T)": 9.82}], "agreement": {"margin": 0.05, "all methods": {"on_each_member's_sign": {"agree": 5, "disagree": 0}, "on_each_pair's_order": {"agree": 10, "disagree": 0}}, "PBE0-D3(BJ) against ωB97M-V": {"on_each_member's_sign": {"agree": 5, "disagree": 0}, "on_each_pair's_order": {"agree": 10, "disagree": 0}, "mean_difference": -0.21, "mean_absolute_difference_as_percent_of_the_mean_size": 2.1, "mean_absolute_difference_in_changes_between_members_as_percent_of_their_mean_size": 18.5}, "r²SCAN-D4 against ωB97M-V": {"on_each_member's_sign": {"agree": 5, "disagree": 0}, "on_each_pair's_order": {"agree": 10, "disagree": 0}, "mean_difference": -0.368, "mean_absolute_difference_as_percent_of_the_mean_size": 3.7, "mean_absolute_difference_in_changes_between_members_as_percent_of_their_mean_size": 43.0}, "B2GP-PLYP-D3(BJ) against ωB97M-V": {"on_each_member's_sign": {"agree": 5, "disagree": 0}, "on_each_pair's_order": {"agree": 10, "disagree": 0}, "mean_difference": 0.048, "mean_absolute_difference_as_percent_of_the_mean_size": 0.8, "mean_absolute_difference_in_changes_between_members_as_percent_of_their_mean_size": 15.4}, "CCSD(T) against ωB97M-V": {"on_each_member's_sign": {"agree": 5, "disagree": 0}, "on_each_pair's_order": {"agree": 10, "disagree": 0}, "mean_difference": 0.174, "mean_absolute_difference_as_percent_of_the_mean_size": 1.7, "mean_absolute_difference_in_changes_between_members_as_percent_of_their_mean_size": 9.4}}}, {"quantity": "the peak of the total cross section for ionisation by electrons, in Å²", "methods_and_checks": ["The binary-encounter-Bethe (BEB) model, on PySCF's Hartree–Fock orbitals with its threshold moved to DFT's ionisation energy, or on G₀W₀'s levels from ωB97X-D3(BJ). Both have core potentials beyond Ne. On 13 measured peak cross sections of main-group molecules (etchants, CO2 and halides of Si, Ga, Ge and Sn), BEB on Hartree–Fock's levels is off by a mean of 1.54 Å² (20.6%), and it misses the limits that were set beforehand (20% in values, 50% in their differences, and 85% of those with the right sign). On those 13, BEB on G₀W₀'s levels is off by 22.7%, and misses the limits too. On 7 more (alcohols, oxides of nitrogen and C2H2), which are too few to judge, the two are off by 12.5% and 20.6%, or 16.1% and 19.5% with a rough value for SiMe4."], "members": [{"member": "SiH4", "BEB on Hartree–Fock's levels": 5.17, "BEB on G₀W₀'s levels": 5.05}, {"member": "SiH3(OMe)", "BEB on Hartree–Fock's levels": 8.19, "BEB on G₀W₀'s levels": 8.86}, {"member": "SiH2(OMe)2", "BEB on Hartree–Fock's levels": 11.7, "BEB on G₀W₀'s levels": 12.9}, {"member": "SiH(OMe)3", "BEB on Hartree–Fock's levels": 15.2, "BEB on G₀W₀'s levels": 17.2}, {"member": "Si(OMe)4", "BEB on Hartree–Fock's levels": 19.1, "BEB on G₀W₀'s levels": 21.5}], "agreement": {"BEB on G₀W₀'s levels against BEB on Hartree–Fock's levels": {"on_each_member's_sign": {"agree": 5, "disagree": 0}, "on_each_pair's_order": {"agree": 10, "disagree": 0}, "mean_difference": 1.23, "mean_absolute_difference_as_percent_of_the_mean_size": 10.8, "mean_absolute_difference_in_changes_between_members_as_percent_of_their_mean_size": 18.3}}}, {"quantity": "the mean static electronic polarisability, in Å³", "methods_and_checks": ["ωB97M-V without its VV10 term, in PySCF, with all electrons in x2c-TZVPPall and diffuse functions. The polarisability is the electronic part alone, from the dipole in small static fields. The check that follows covers only the members that are marked as within it. On 16 measured polarisabilities (of hydrides, halides, three metallocenes and OsO4), ωB97M-V is off by a mean of 0.31 Å³ (3.6%), which passes the limit of 6% that was set beforehand, as do its trends."], "members": [{"member": "SiH4", "note": "It's within the check.", "ωB97M-V": 4.61}, {"member": "SiH3(OMe)", "ωB97M-V": 6.71}, {"member": "SiH2(OMe)2", "ωB97M-V": 8.86}, {"member": "SiH(OMe)3", "ωB97M-V": 11.0}, {"member": "Si(OMe)4", "ωB97M-V": 13.1}]}]}